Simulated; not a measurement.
{"formula": "CuCo3(PO4)4", "space_group": "Pm", "property": "relaxed structure and formation energy", "method": {"name": "r²SCAN", "program": "dft", "known_error": "On oxides and halides in our tests, it missed measured formation enthalpies by 0.07 eV per atom and volumes by 1% on average. Its competing phases and elements may have used any of our builds. Put on one zero, their energies agreed within 0.13 meV per atom in nine of ten, but about one magnetic run in fifty ended in another state."}, "notes": ["DFT took every step of the relaxation. No distortion of lower symmetry was looked for, except any that an order of spins or orbitals brings, so the crystal may be unstable against one.", "The hull is built from a list of measured and predicted phases of these elements, in the same method. Most of those were relaxed by a learned potential and then loosely by DFT, which in a few left the potential's cell as it was.", "In our tests the cohesive energies of 22 transition metals missed by 0.4 eV per atom on average, and a compound carries its elements' errors in proportion.", "A label such as Co1 counts that element's sites, in the structure's order.", "r²SCAN binds monovalent Cu in oxides too weakly against divalent Cu and the metal, by about 0.1 eV for each Cu atom in our test against measurement. So it makes Cu₂O unstable against CuO and Cu, though the real one is stable.", "Its gap is called direct or indirect in the zone of the magnetic cell, which is twice as large as the crystal's primitive cell and folds its bands.", "r²SCAN can choose the wrong magnetic order, or give one to a crystal that really has none."], "caution": "Some of these results are doubtful; see the notes after them.", "structure": {"cell": {"a": 4.781, "b": 5.829, "c": 9.772, "beta": 93.13}, "sites": [["Cu", "1a", -0.0228, 0, 0.0073], ["Co", "1a", 0.2949, 0, 0.529], ["Co", "1b", 0.4158, 0.5, 0.0946], ["Co", "1b", 0.8149, 0.5, 0.5815], ["P", "1a", 0.4561, 0, 0.2102], ["P", "1a", 0.7631, 0, 0.7081], ["P", "1b", 0.2499, 0.5, 0.4028], ["P", "1b", 0.9313, 0.5, 0.9064], ["O", "1a", 0.0751, 0, 0.6889], ["O", "1a", 0.1359, 0, 0.1797], ["O", "1a", 0.5049, 0, 0.3654], ["O", "1a", 0.7198, 0, 0.8631], ["O", "1b", 0.1765, 0.5, 0.2512], ["O", "1b", 0.5684, 0.5, 0.4299], ["O", "1b", 0.6229, 0.5, 0.9257], ["O", "1b", 0.9915, 0.5, 0.7531], ["O", "2c", 0.0986, 0.3012, 0.98], ["O", "2c", 0.1115, 0.2943, 0.4779], ["O", "2c", 0.5867, 0.2138, 0.145], ["O", "2c", 0.6028, 0.2038, 0.6376]], "relaxed_in": "r²SCAN", "before_relaxation": {"source": "a calculated one from the Alexandria database", "space_group": "Pm", "cell": {"a": 4.945, "b": 5.912, "c": 10.036, "beta": 94.23}, "sites": [["Cu", "1a", 0, 0, 0], ["Co", "1a", 0.2939, 0, 0.5162], ["Co", "1b", 0.4162, 0.5, 0.0989], ["Co", "1b", 0.736, 0.5, 0.6027], ["P", "1a", 0.4561, 0, 0.2074], ["P", "1a", 0.7968, 0, 0.7018], ["P", "1b", 0.2516, 0.5, 0.4047], ["P", "1b", 0.9176, 0.5, 0.911], ["O", "1a", 0.0966, 0, 0.6805], ["O", "1a", 0.1424, 0, 0.1743], ["O", "1a", 0.5048, 0, 0.36], ["O", "1a", 0.7511, 0, 0.8525], ["O", "1b", 0.1901, 0.5, 0.2536], ["O", "1b", 0.5662, 0.5, 0.4332], ["O", "1b", 0.6189, 0.5, 0.9333], ["O", "1b", 0.9665, 0.5, 0.7606], ["O", "2c", 0.0921, 0.3054, 0.9835], ["O", "2c", 0.1261, 0.2901, 0.473], ["O", "2c", 0.5816, 0.2132, 0.145], ["O", "2c", 0.6272, 0.1977, 0.63]]}}, "values": {"formation_energy_eV_per_atom": -1.771, "energy_above_hull_meV_per_atom": 57, "cohesive_energy_eV_per_atom": 4.98, "band_gap_eV": 0.4, "gap_is_direct": false, "least_direct_gap_eV": 0.41, "density_g_per_cm3": 3.79, "volume_Å3_per_atom": 11.33, "magnetic_order": "antiferromagnetic", "kind_of_order_is_decided_in_this_method": true, "net_moment_μB_per_formula_unit": 0.0, "dimensions_of_bonding": 3, "is_polar": true, "nearest_neighbours_Å": {"P–O": 1.5, "Cu–O": 1.81, "Co–O": 1.84}, "neighbours": {"Cu": "4 O (1 at 1.81, 1 at 1.82 and 2 at 1.87 Å) [CuO₄, with angles of 91, 95, 139 and 162°]", "Co1 and Co2": "6 O at 1.91 to 2.17 Å [CoO₆ octahedron, uneven bonds, angles 65 to 122°]", "Co3": "6 O (2 at 1.84, 2 at 2.09 and 2 at 2.15 Å, the nearest two 168° apart) [CoO₆ octahedron, uneven bonds, angles 68 to 111°]", "P1, P2, P3 and P4": "4 O at 1.50 to 1.57 Å", "O1, O3, O5, O6, O7, O8 and O11": "1 P at 1.50 to 1.55 Å and 1 Co at 1.84 to 1.97 Å (P–O–Co 129 to 142°)", "O2 and O4": "1 P at 1.54 Å and 1 Cu at 1.81 to 1.82 Å (P–O–Cu 123 to 130°)", "O9": "1 P at 1.56 Å, 1 Cu at 1.87 Å (P–O–Cu 127°) and 1 Co at 2.17 Å", "O10 and O12": "1 P at 1.55 to 1.57 Å and 2 Co at 1.98 to 2.15 Å"}, "shortest_distances_of_other_pairs_Å": {"Cu–Co": 3.66, "Co–Co": 3.76}, "lowest_mixture_of_other_formulas": [{"formula": "CoPO4", "space_group": "Cmcm", "share_of_atoms": 0.75, "formation_energy_eV_per_atom": -1.882, "structure_is_from": "the Materials Project"}, {"formula": "Cu2P2O7", "space_group": "C2/c", "share_of_atoms": 0.229, "formation_energy_eV_per_atom": -1.811, "structure_is_from": "the Materials Project"}, {"formula": "O2", "space_group": "C2/m", "share_of_atoms": 0.021, "formation_energy_eV_per_atom": -0.028, "structure_is_from": "the Materials Project"}], "energy_above_that_mixture_meV_per_atom": 57}, "notes_on_the_results": {"notes": ["The crystal's relaxation moved far from the starting structure.", "Through its 4 O, Cu shares corners with 2 Co and 4 P. Through their 6 O, Co1 and Co3 each share an edge with 1 P, and corners with 4 Co (Co–O–Co 131°) and 4 P. Through its 6 O, Co2 shares an edge with 1 P, and corners with 2 Cu and 4 P. Through its 4 O, each P shares an edge with 0 to 1 Co, and corners with 0 to 2 Cu and 2 to 4 Co.", "The formation energy is relative to fcc Cu, ferromagnetic fcc Co (lower in r²SCAN than its usual form), black P (measured enthalpies usually start from red P or else from white P, which lies higher) and O₂ molecules.", "No other structure of this formula was found to lie lower.", "In its magnetic order, a distortion shifts atoms by up to 0.02 Å, which is averaged out in the structure that is given.", "Without a U, the gap in r²SCAN of a compound with moments on an open d shell can be several times too narrow."]}, "run_times": {"relaxation_and_ground_state": ["The learned potential PET-OMat, first guess at the structure, which DFT may not use (24 atoms): 17 s on 4 vCPUs (AMD EPYC).", "r²SCAN single point, 3 runs (24 atoms): from 19 s (72 k-points, light settings) to 37 s (36 k-points, spin-polarised) on 4 vCPUs (AMD EPYC), summing to 88 s.", "r²SCAN single point, 50 runs: from 8 s (24 atoms, 96 k-points, light settings) to 2.0 min (48 atoms, 96 k-points, spin-polarised) on 16 vCPUs, summing to 29 min.", "r²SCAN relaxation, 12 runs: from 17 s (24 atoms, 168 k-points, 2 steps) to 95 s (48 atoms, 36 k-points, spin-polarised, 8 steps) on 16 vCPUs, summing to 8.9 min.", "r²SCAN single point with band energies, 3 runs (48 atoms, 96 k-points, spin-polarised): from 3.5 min (bands at 30 k-points) to 5.6 min (bands at 181 k-points) on 16 vCPUs, summing to 13 min.", "Together these used 14 vCPU-hours."]}}